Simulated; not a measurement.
{"formula": "Hf3TaZn2", "space_group": "P4/mmm", "property": "Bader charges", "method": {"name": "r²SCAN, with Bader's analysis of the density", "program": "our DFT code", "known_error": "In our tests on over 100 crystals, our DFT code's and VASP's mean charges of an element differed by 0.01 e in the median, and by about 0.3 e at most, in perchlorates, where our DFT code's match a calculation with all the electrons."}, "notes": ["Sites are numbered by element in the order of the structure's list, and are given only where an element's atoms differ by 0.05 e or more.", "A Bader charge is not an oxidation state: in a salt it's usually smaller, and in an alloy it also counts how the atoms share the space.", "Our own script averages the atoms' charges, and gives any maximum of the density on a bond between two like atoms of a non-metal or metalloid to those atoms.", "Electrons between the atoms, as in an electride, count as an atom's unless the density has a maximum there.", "The values leave out spin–orbit coupling."], "values": {"mean_charges_e": {"Hf": 1.01, "Ta": -0.85, "Zn": -1.1}, "charges_of_unlike_sites_e": {"Hf1": 1.1, "Hf2": 0.97}, "mean_basin_volumes_Å3": {"Hf": 16.6, "Ta": 23.3, "Zn": 19.3}}, "structure": {"cell": {"a": 3.261, "c": 10.52}, "sites": [["Hf", "1a", 0, 0, 0], ["Hf", "2g", 0, 0, 0.3235], ["Ta", "1d", 0.5, 0.5, 0.5], ["Zn", "2h", 0.5, 0.5, 0.16]], "relaxed_in": "r²SCAN", "starting_structure": "a calculated one from the Alexandria database"}, "ground_state": {"method": "r²SCAN", "program": "our DFT code", "energy_above_hull_meV_per_atom": 59, "magnetic_order": "none"}, "run_times": {"this_property": ["Our DFT code, r²SCAN single point with Bader charges (6 atoms, 768 k-points): 23 s on 4 vCPUs (AMD EPYC)."]}}